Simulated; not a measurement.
{"formula": "NaScGeTe3", "space_group": "P2_1/m", "property": "Bader charges", "method": {"name": "r²SCAN+rVV10, with Bader's analysis of the density", "program": "our DFT code", "known_error": "In our tests on over 100 crystals, our DFT code's and VASP's mean charges of an element differed by 0.01 e in the median, and by about 0.3 e at most, in perchlorates, where our DFT code's match a calculation with all the electrons."}, "notes": ["Sites are numbered by element in the order of the structure's list, and are given only where an element's atoms differ by 0.05 e or more.", "A Bader charge is not an oxidation state: in a salt it's usually smaller, and in an alloy it also counts how the atoms share the space.", "Our own script averages the atoms' charges, and gives any maximum of the density on a bond between two like atoms of a non-metal or metalloid to those atoms.", "The values leave out spin–orbit coupling.", "The remaining notes are on the crystal's structure and ground state.", "Without spin–orbit coupling, a narrow gap in r²SCAN+rVV10 of a compound of Sb, Te, Hg or Tl can be too wide as well as too narrow.", "With spin–orbit coupling a gap in r²SCAN+rVV10 is usually too narrow, so it needn't be nearer the real one than the gap without."], "values": {"mean_charges_e": {"Na": 0.86, "Sc": 1.7, "Ge": 0.26, "Te": -0.94}, "charges_of_unlike_sites_e": {"Te1": -0.92, "Te2": -1.23, "Te3": -0.68}, "mean_basin_volumes_Å3": {"Na": 10.8, "Sc": 11.8, "Ge": 21.0, "Te": 44.5}}, "structure": {"cell": {"a": 8.648, "b": 4.106, "c": 10.358, "beta": 105.34}, "sites": [["Na", "2e", 0.2105, 0.25, 0.2627], ["Sc", "2e", 0.6375, 0.25, 0.1623], ["Ge", "2e", 0.1163, 0.25, 0.5455], ["Te", "2e", 0.1074, 0.25, 0.8007], ["Te", "2e", 0.6077, 0.25, 0.8762], ["Te", "2e", 0.6626, 0.25, 0.4514]], "relaxed_in": "r²SCAN+rVV10", "starting_structure": "a calculated one from the Open Quantum Materials Database"}, "ground_state": {"method": "r²SCAN+rVV10", "program": "our DFT code", "energy_above_hull_meV_per_atom": 48, "magnetic_order": "none"}, "run_times": {"this_property": ["Our DFT code, r²SCAN+rVV10 single point with Bader charges (12 atoms, 120 k-points): 20 s on 16 vCPUs (Intel Xeon)."]}}